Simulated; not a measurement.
{"formula": "InP", "crystal": "InP", "space_group": "F-43m", "property": "how much a point defect lowers the lattice thermal conductivity", "of": {"defect": "Pt on In's site", "site": "4a (0, 0, 0)", "charge": -1, "unpaired_electrons": 0, "guest's_distance_from_that_site_in_r²SCAN_Å": 0.0, "masses_amu": {"Pt": 195.1, "In": 114.8}, "1e20_per_cm3_as_percent_of_the_atoms": 0.26}, "series": ["Defects on In's site in InP, at a charge of −1, as scatterers of heat", "Pt on In's site in InP, at each charge, as a scatterer of heat", "Pt on In's site in different crystals, at a charge of −1, as a scatterer of heat"], "method": {"programs": "VASP 6.6.1 for the forces, phono3py 4.13 for three-phonon scattering and the Boltzmann equation, FourPhonon 1.3 for four-phonon scattering, and our own scripts for the sum over the three lowest branches, isotope scattering (by Tamura's formula), relaxations, force constants and T-matrix", "steps": ["The defect's spin and starting structure were taken from a separate search of ours in VASP, among several structures. By that search's energies in r²SCAN+rVV10, set against HSE06's band edges, this is its stable charge for Fermi levels from 0.87 to 1.34 eV above the valence-band top, in a gap of 1.42 eV.", "It was relaxed in r²SCAN in supercells of 64 and 216 sites, and from r²SCAN's structure in HSE06 and in PBEsol in 64, each at that method's own lattice constants, in a uniform background charge. Since one k-point can distort a defect in the small supercell, r²SCAN relaxed it there with 4 symmetric ones, and the force that one alone then leaves was taken out of the other two methods' relaxations. Its distances and stretching constants are given for the large supercell in r²SCAN, and for the small one in the other two.", "In each of those, force constants were calculated for the guest and its first neighbours, and for any far-moved or spin-bearing atoms and their neighbours, by moves of ±0.02 Å, with symmetry used for equivalent atoms. In r²SCAN's small supercell that was done for the nearest 17 atoms, out to about the second neighbours, and every method takes the outer ones' part from there. HSE06 and PBEsol take the change from the small supercell to the large one from r²SCAN. Further out, to about 12 Å, the change in the force constants comes from the defect's strain and the pure crystal's third-order constants.", "Each phonon's rate of scattering is the T-matrix's, which holds to all orders for one defect in an endless crystal (after Mingo and others, 2010). It's averaged over the defect's orientations, multiplied by the concentration, and added to the phonon's other rates. A rate that is given for a frequency is a weighted mean over the phonons within about 12% of it, each scaled to it as the fourth power (or within about 20% and as the square, for the pure crystal's). So near a sharp resonance it can be far from the rate at that very frequency. Mass and bonds interfere, so their separate parts don't add up to the whole. A resonance here is a frequency at which one scattering channel's phase shift rises through an odd multiple of π/2, where that channel scatters as strongly as it can. It may be sharp or very broad, and is counted only if the shift goes on by at least 0.1π before it falls back. The shifts are found with the crystal's spectrum smoothed over about 0.2% of its highest frequency, so a resonance that needs a sharper feature of that spectrum, such as a flat band's edge, isn't counted. In 200 tests on coarser grids of frequencies and wavevectors, 96% gave the same result within 3%. In the others the lowest resonance moved by up to 60%, or was found on only one grid.", "The pure crystal was relaxed in each method, at 0 K and with no thermal expansion. HSE06's was relaxed in r²SCAN with the hybrid's change in the forces and stress added, as found in a supercell of 64 atoms.", "Its harmonic force constants come from moving each atom by ±0.02 Å, in r²SCAN in a supercell of 216 atoms. HSE06's and PBEsol's are those, plus the method's own difference from r²SCAN in 64 atoms. Each supercell has one k-point, away from Γ, and a cutoff of 420 eV. The host's In has its d shell in the PAW core. The dipoles' long-range part has VASP's Born charges in PBEsol, and the electronic permittivity in r²SCAN from our DFT code. It's multiplied by 1.01 in HSE06 and 0.87 in PBEsol, as fitted to their distant force constants.", "Its third- and fourth-order constants were fitted to the forces in small, randomly shaken supercells, in r²SCAN and in PBEsol. HSE06 has no fit of its own. It takes r²SCAN's, with the third order multiplied by 1.04, the ratio of the two methods' cubic forces in one shaken supercell.", "The conductivity is the lattice's alone, with three-phonon, four-phonon and natural isotope scattering, and is a mean over directions unless one is named. Relaxation times were summed over a mesh of 29,791 wavevectors, except in the three lowest branches, which our own script summed over 6,000 distinct ones that crowd towards Γ. There the three- and four-phonon rates are interpolated, with the three-phonon ones near Γ calculated on meshes two and four times as fine. For longer waves than were calculated, both are taken to fall as the square of the frequency. What the full solution of the Boltzmann equation adds to the relaxation times' result was taken from a mesh of 9,261 wavevectors, and the tunnelling between branches was added."], "known_error": "This method missed our pass mark against measurements at 300 K. For 11 impurities that give few free carriers, r²SCAN's added thermal resistivity is typically off by a factor of 1.6, either way, where the mark was 1.5. The worst three are off by 2.5 to 3, and the conductivity itself typically by 22%. Of 21 pairs of their samples that differ clearly, 15 are in the right order. A twelfth impurity gave no result. It's much worse for dopants that give free carriers. For five in Si, 3C-SiC and GaN, the measured added resistivity is typically four times r²SCAN's, and can be far more, probably because the carriers' own scattering is left out. So these values aren't those of a crystal with that many free carriers. The change in the force constants is cut off beyond the nearest atoms, in every method alike. Against r²SCAN's own forces for a frozen sound wave, on ten dopants, that put the bonds' part of the scattering off by about 10% in the middle of the acoustic band, and by a typical factor of 1.5 (2.7 at worst) at the lowest frequencies tested, either way. Against published calculations of 12 defects, r²SCAN's added resistivity is within 40% for nine. For three shallow dopants it's about two to four times smaller than theirs, which we haven't explained."}, "results": {"r²SCAN": {"mean_conductivity_at_300_K_without_free_carriers_W_per_m_K": {"pure": 63.4, "1e17 per cm³": 62.9, "1e18 per cm³": 58.5, "1e19 per cm³": 41.3, "1e20 per cm³": 20.5, "1e21 per cm³": 8.34}, "defects_per_cm3_that_lower_it_by": {"a tenth": 1.4e+18, "half": 2.7e+19}, "with_1e20_defects_per_cm3": {"fall_at_300_K_percent": 68, "added_thermal_resistivity_at_300_K_m_K_per_kW": 33, "conductivity_at_300_K_with_part_of_the_scattering_W_per_m_K": {"the change of mass alone": 31.6, "the change of the bonds alone": 23.5}, "other_conductivities_W_per_m_K": {"at 200 K": {"pure": 114, "with_defects": 28.3}, "at 400 K": {"pure": 41.8, "with_defects": 16.4}, "at 600 K": {"pure": 23.1, "with_defects": 11.7}, "with boundaries that limit free paths to 20 nm, at 300 K": {"pure": 5.05, "with_defects": 3.44}, "with boundaries that limit free paths to 100 nm, at 300 K": {"pure": 14.2, "with_defects": 6.79}, "with boundaries that limit free paths to 1000 nm, at 300 K": {"pure": 36.9, "with_defects": 11.8}}, "below_which_half_of_the_heat_is_carried_by_relaxation_times_at_300_K": {"frequency_THz": {"pure": 1.5}, "free_path_nm": {"pure": 620}}, "mean_scattering_rates_of_phonons_at_300_K_per_ns": {"0.5 THz": {"by_the_defects": 0.11, "by_their_mass_alone": 0.028, "by_their_bonds_alone": 0.079, "in_the_pure_crystal": 1.2}, "1 THz": {"by_the_defects": 3.4, "by_their_mass_alone": 0.86, "by_their_bonds_alone": 2.1, "in_the_pure_crystal": 5.0}, "1.5 THz": {"by_the_defects": 74, "by_their_mass_alone": 23, "by_their_bonds_alone": 49, "in_the_pure_crystal": 5.9}, "2 THz": {"by_the_defects": 55, "by_their_mass_alone": 23, "by_their_bonds_alone": 59, "in_the_pure_crystal": 20}}}, "lowest_resonance": {"frequency_THz": 1.4}, "the_guest's_neighbours": [{"to": "4 P", "distance_Å": 2.35, "stretching_constant_eV_per_Å2": 5.6}], "In's_neighbours_in_the_pure_crystal": [{"to": "4 P", "distance_Å": 2.58, "stretching_constant_eV_per_Å2": 5.6}], "principal_stiffnesses_against_moving_that_atom_alone_eV_per_Å2": {"Pt": [6.3, 11.5, 11.5], "In in the pure crystal": [9.1, 9.1, 9.1]}}, "HSE06": {"mean_conductivity_at_300_K_without_free_carriers_W_per_m_K": {"pure": 70.2, "1e17 per cm³": 69.4, "1e18 per cm³": 64.1, "1e19 per cm³": 44.0, "1e20 per cm³": 21.3, "1e21 per cm³": 8.62}, "defects_per_cm3_that_lower_it_by": {"a tenth": 1.2e+18, "half": 2.3e+19}, "with_1e20_defects_per_cm3": {"fall_at_300_K_percent": 70, "added_thermal_resistivity_at_300_K_m_K_per_kW": 33, "conductivity_at_300_K_with_part_of_the_scattering_W_per_m_K": {"the change of mass alone": 34.4, "the change of the bonds alone": 24.8}, "other_conductivities_W_per_m_K": {"at 200 K": {"pure": 124, "with_defects": 29.3}, "at 400 K": {"pure": 46.4, "with_defects": 17.0}, "at 600 K": {"pure": 26.5, "with_defects": 12.3}, "with boundaries that limit free paths to 20 nm, at 300 K": {"pure": 5.17, "with_defects": 3.53}, "with boundaries that limit free paths to 100 nm, at 300 K": {"pure": 14.8, "with_defects": 6.99}, "with boundaries that limit free paths to 1000 nm, at 300 K": {"pure": 39.8, "with_defects": 12.1}}, "below_which_half_of_the_heat_is_carried_by_relaxation_times_at_300_K": {"frequency_THz": {"pure": 1.6}, "free_path_nm": {"pure": 690}}, "mean_scattering_rates_of_phonons_at_300_K_per_ns": {"0.5 THz": {"by_the_defects": 0.097, "by_their_mass_alone": 0.024, "by_their_bonds_alone": 0.07, "in_the_pure_crystal": 1.1}, "1 THz": {"by_the_defects": 3.9, "by_their_mass_alone": 0.71, "by_their_bonds_alone": 1.8, "in_the_pure_crystal": 4.9}, "1.5 THz": {"by_the_defects": 48, "by_their_mass_alone": 16, "by_their_bonds_alone": 49, "in_the_pure_crystal": 4.6}, "2 THz": {"by_the_defects": 52, "by_their_mass_alone": 28, "by_their_bonds_alone": 58, "in_the_pure_crystal": 17}}}, "lowest_resonance": {"frequency_THz": 1.3}, "the_guest's_neighbours": [{"to": "4 P", "distance_Å": 2.36, "stretching_constant_eV_per_Å2": 5.4}], "In's_neighbours_in_the_pure_crystal": [{"to": "4 P", "distance_Å": 2.56, "stretching_constant_eV_per_Å2": 5.8}], "principal_stiffnesses_against_moving_that_atom_alone_eV_per_Å2": {"Pt": [5.7, 12.0, 12.0], "In in the pure crystal": [9.4, 9.4, 9.4]}}, "PBEsol": {"no_result": "Relaxed in PBEsol, in the small supercell, its highest filled level lies only 0.08 eV below the lowest empty one of that spin. Its vibrations would then mix those levels, which force constants don't describe."}}, "agreement": "At 300 K, 1e20 of these defects per cm³ lower the mean conductivity by 68% in r²SCAN and 70% in HSE06. So the methods agree closely on the added resistivity, whose largest value is 1.01 times the smallest. Beside that of the In that it replaces, the guest's mean stiffness is 7% higher in r²SCAN and 6% higher in HSE06. In r²SCAN and HSE06 the change of the bonds alone scatters more than that of mass. The lowest resonance is at 1.4 THz in r²SCAN and 1.3 THz in HSE06.", "structure": {"host": {"cell_in_Å": {"r²SCAN": {"a": 5.947}, "HSE06": {"a": 5.922}, "PBEsol": {"a": 5.932}}, "sites_in_r²SCAN": [["In", "4a", 0.0, 0.0, 0.0], ["P", "4c", 0.25, 0.25, 0.25]], "starting_structure": "a measured one from the Crystallography Open Database"}, "the_guest's_place_in_r²SCAN_as_fractions_of_the_cell": [0.0, 0.0, 0.0], "nearby_atoms_in_r²SCAN_in_Å_from_the_guest_with_x_along_a_and_y_in_the_plane_of_a_and_b": [["Pt", 0.0, 0.0, 0.0], ["P", 1.2, 1.43, 1.43], ["P", -1.2, -1.43, 1.43], ["P", -1.2, 1.43, -1.43], ["P", 1.2, -1.43, -1.43], ["In", 2.82, 2.91, 0.03], ["In", -2.82, -2.91, 0.03], ["In", -2.82, 0.03, -2.91], ["In", 2.82, 0.03, 2.91], ["In", 2.82, -2.91, -0.03], ["In", 2.82, -0.03, -2.91], ["In", -2.82, 2.91, -0.03], ["In", -2.82, -0.03, 2.91], ["In", -0.01, 3.02, -3.02], ["In", -0.01, -3.02, 3.02], ["In", 0.01, -3.02, -3.02], ["In", 0.01, 3.02, 3.02]]}, "notes": {"on all the methods": ["These values are for this defect alone, spread at random, with no clusters or precipitates. The higher concentrations may be far more than the crystal can dissolve.", "A charged defect comes with free carriers or with other defects that balance its charge, and their own scattering is left out, as is any heat that carriers conduct. For a shallow dopant, the free carriers can scatter more than the dopant does.", "The charge's pull on the ions is included only within the supercell. In 16 tests in r²SCAN, carrying it on to 11 Å by Coulomb's law typically raised the added resistivity by about 10% (from −4 to +21%), so it's probably a little low here, unless other charges screen that pull. The rates at the lowest frequencies typically rose by half, and at most nearly threefold, while some others fell. In 56 more tests it moved the lowest resonance by over 10% in about a tenth, and at most by a factor of two.", "Spin–orbit coupling is left out.", "In r²SCAN, the added resistivity at 1e20 per cm³ changes by 2.1% without the finest mesh of wavevectors, by relaxation times, and by 6.6% if the second neighbours' own force constants come from the strain alone.", "The pure crystal's own force constants and scattering rates were calculated once beforehand, in 161 core-hours, which the runs below leave out.", "VASP prints its BRMIX warning once in a charged cell's first, rough run, since that starts from neutral atoms' density. That one is harmless."], "on r²SCAN": ["Its highest filled level lies only 0.39 eV below the lowest empty one of that spin. The force constants are sensitive to that gap, and phonons may also scatter by exciting the electrons, which is left out.", "Left free, it lost some of the symmetry of r²SCAN's structure in the small supercell, but gained only 4 meV by that. The single k-point lacks that symmetry too and is the likely cause, so it was relaxed again with the symmetry held, and that is the structure used."], "on HSE06": ["Force constants that should be equal differ from their mean by up to 0.40 eV/Å², or 3.9% of a host atom's stiffness, so they are rough.", "Left free, it lost some of the symmetry of r²SCAN's structure in the small supercell, but gained only 1 meV by that. The single k-point lacks that symmetry too and is the likely cause, so it was relaxed again with the symmetry held, and that is the structure used."]}, "run_times": ["r²SCAN relaxation in VASP, 3 runs (64 to 216 atoms): 757 to 1,523 s each on 32 vCPUs (AMD EPYC, Intel Xeon).", "r²SCAN relaxation in VASP (64 atoms): 80 s on 16 vCPUs (AMD EPYC).", "r²SCAN force constants in VASP, 3 runs (64 atoms): 569 to 2,793 s each on 16 vCPUs (AMD EPYC).", "the change in the force constants, and the supercell's stability, 6 runs: 2 s each on 4 vCPUs (AMD EPYC, Intel Xeon).", "r²SCAN force constants in VASP, 5 runs (216 atoms): 939 to 1,849 s each on 32 vCPUs (AMD EPYC, Intel Xeon).", "the T-matrix, and the Boltzmann equation in phono3py, 2 runs: 272 to 404 s each on 16 vCPUs (AMD EPYC, Intel Xeon).", "the scattering's phase shifts, for any resonances, 2 runs: 71 to 79 s each on 16 vCPUs (Intel Xeon).", "HSE06 relaxation in VASP, 3 runs (64 atoms): 687 to 1,535 s each on 16 vCPUs (AMD EPYC, Intel Xeon).", "HSE06 force constants in VASP, 2 runs (64 atoms): 1,636 to 5,098 s each on 16 vCPUs (Intel Xeon).", "PBEsol relaxation in VASP, 2 runs (64 atoms): 93 to 142 s each on 16 vCPUs (AMD EPYC)."]}